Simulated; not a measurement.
{"formula": "TiOsSi", "space_group": "Ima2", "property": "vacancy", "of": {"defect": "Si vacancy", "charge": 0}, "method": {"name": "r²SCAN supercell, relaxed in a fixed cell", "program": "dft", "known_error": "In 25 pure metals the vacancy's energy was 0.3 eV from the measured one on average and up to 1.1 eV off; no alloy or metallic compound was checked, and of magnetic compounds only two oxides, whose O vacancies were 0.3 and 0.9 eV too high."}, "notes": ["An element's sites are numbered in the order in which the structure lists them.", "The values leave out spin–orbit coupling."], "caution": "The crystal's structure or ground state is in some doubt; see the notes after the results.", "values": {"formation_energy_with_its_atom_put_in_its_element_eV": null, "element_as": null, "change_of_net_moment_muB": null}, "structure": {"cell": {"a": 7.091, "b": 11.164, "c": 6.471}, "sites": [["Ti", "4b", 0.25, 0.0035, 0], ["Ti", "4b", 0.25, 0.2241, 0.3521], ["Ti", "4b", 0.25, 0.6961, 0.8777], ["Os", "4a", 0, 0, 0.3287], ["Os", "8c", 0.0358, 0.6269, 0.2075], ["Si", "4b", 0.25, 0.0322, 0.5905], ["Si", "8c", 0.0072, 0.6673, 0.579]], "relaxed_in": "r²SCAN", "starting_structure": "a calculated one from the Materials Project"}, "ground_state": {"method": "r²SCAN", "program": "dft", "energy_above_hull_meV_per_atom": 0, "magnetic_order": "none"}, "notes_on_the_results": {"notes": ["Its energy isn't settled. The crystal itself has a lower form, into which the defect lets it relax. With the atom put back, the supercell of 72 atoms relaxes to 3 meV per atom under the crystal, or 0.25 eV in all. There Os has moved furthest, by 0.18 Å, and to within 0.1 Å the space group is Cm. In a metal, so small a gain may come from the sampling of k-points. In a supercell of 72 atoms that repeats every 9.6 Å, the calculation gave 2.82 eV for the vacancy on Si1, against Si (space group Fd-3m). The vacancy is set against the supercell relaxed without it, which lies 0.25 eV under the undistorted crystal. A lone vacancy's energy in this crystal may be very different, so nothing here counts as a value. A learned potential (PET-OMat) gave DFT its first guess.", "The remaining notes are on the crystal's structure and ground state.", "Learned potentials relaxed some other structures of this formula and put them higher, and DFT didn't calculate them, so one may still be lower."]}, "run_times": {"this_property": ["The learned potential PET-OMat, relaxations of a supercell with a vacancy (71 atoms, 2 defect positions): 55 s on 16 vCPUs (AMD EPYC).", "r²SCAN relaxation in a fixed cell, 4 runs (16 k-points): from 49 s (72 atoms, 5 steps) to 1.8 min (71 atoms, 8 steps) on 16 vCPUs (AMD EPYC), summing to 5.4 min.", "r²SCAN single point, 11 runs: from 23 s (18 atoms, 576 k-points) to 2.6 min (71 atoms, 144 k-points) on 16 vCPUs (AMD EPYC), summing to 15 min.", "r²SCAN single point (18 atoms, 64 k-points): 28 s on 4 vCPUs (AMD EPYC).", "Together these used 5.8 vCPU-hours.", "Its runs, timed or not, include those on the perfect crystal, but not any shared ones behind its element's energy."]}}